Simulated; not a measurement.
{"formula": "Pt3Ge2", "space_group": "Pnma", "property": "surface energy and work function", "of": {"face": "(0 0 1)", "termination": "2 Ge (out of Pt4Ge4), with Pt at 1.52 Å, Pt4Ge2 (out of Pt4Ge4) at 1.73 Å and Pt at 1.91 Å beneath it as cut"}, "method": {"name": "r²SCAN on a slab", "program": "dft", "known_error": "In our r²SCAN tests, work functions were 0.2 eV too low on average and up to 0.7 (37 faces of 16 crystals), and five elements' mean surface energies within 21% of measurement; compounds' are untested."}, "notes": ["The surface stress is rough: in our test on one face of a metal, it went from 0.8 to 1.9 N/m with the mesh and the thickness.", "The cut isn't flat, but goes round some atoms.", "The cut breaks 25.7 Pt–Ge (2.55 to 2.67 Å) and 6.4 Pt–Pt (2.95 to 3.06 Å) bonds per nm², for the two new faces together.", "The slab is bare and stoichiometric. A learned potential (PET-OMat) chose its cut and starting positions, from which r²SCAN relaxed it. A reconstruction may have been missed, and no other thickness was tried.", "The values leave out spin–orbit coupling."], "structure": {"cell": {"a": 12.304, "b": 7.576, "c": 6.913}, "sites": [["Pt", "4c", 0.2152, 0.25, 0.1515], ["Pt", "4c", 0.2169, 0.25, 0.5936], ["Pt", "8d", 0.0889, 0.5593, 0.1272], ["Pt", "8d", 0.0911, 0.5583, 0.6241], ["Ge", "4c", 0.0063, 0.25, 0.1271], ["Ge", "4c", 0.0088, 0.25, 0.6216], ["Ge", "8d", 0.2462, 0.0243, 0.8744]], "relaxed_in": "r²SCAN", "starting_structure": "a measured one from the Crystallography Open Database", "slab": {"atoms": 80, "thickness_A": 13.8, "surface_cell": {"a": 7.58, "b": 12.3, "gamma": 90.0}}}, "values": {"surface_energy_J_per_m2": 1.08, "work_function_eV": 4.77, "tensile_surface_stress_averaged_over_directions_N_per_m": 1.1, "outer_atoms_move_out_from_slab_middle_A": {"Ge": -0.07}}, "ground_state": {"method": "r²SCAN", "program": "dft", "energy_above_hull_meV_per_atom": 5, "magnetic_order": "none"}, "run_times": {"this_property": ["The learned potential PET-OMat, first guess at the structure, which DFT may not use (40 atoms): 11 s on 4 vCPUs (AMD EPYC).", "The learned potential PET-OMat, screening and relaxations of candidate slabs, 4 runs: from 96 s (at most 112 atoms, 1 face) to 4.2 min (at most 121 atoms, 6 faces) on 16 vCPUs, summing to 13 min.", "r²SCAN relaxation in a fixed cell (80 atoms, 15 k-points, cell with vacuum, 4 steps): 64 s on 16 vCPUs (AMD EPYC).", "r²SCAN single point (80 atoms, 40 k-points, cell with vacuum): 3.2 min on 16 vCPUs (Intel Xeon).", "r²SCAN single point (40 atoms, 400 k-points): 5 s on one H100 GPU.", "r²SCAN relaxation in a fixed cell, 2 runs (cell with vacuum): 77 s (40 atoms, 30 k-points, 5 steps) and 2.3 min (80 atoms, 18 k-points, 7 steps) on 16 vCPUs (AMD EPYC).", "r²SCAN single point, 4 runs: from 65 s (40 atoms, 360 k-points) to 1.8 min (80 atoms, 40 k-points, cell with vacuum) on 16 vCPUs (AMD EPYC), summing to 5.7 min.", "Together these used 7.0 vCPU-hours and 5 s of an H100.", "These runs were for 3 cuts of its faces together."]}}